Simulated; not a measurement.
{"series": "Ions by the loss of F from CHₙFI, in the gas", "what_changes": "the number of H ligands, n", "about": "These values are gathered from the members' own records, and the series may have further members that aren't given here. A pair of members is compared in the methods that have both. The methods disagree on it if two put it in opposite orders, each by more than any stated margin, and it's otherwise too close to tell if one is within that margin. Signs are counted likewise. A percentage is null where the mean size is within the margin. Agreement between methods doesn't show that they're right.", "quantities": [{"quantity": "the threshold at 0 K of dissociative attachment, with the electron on what is lost, in eV", "methods_and_checks": ["A threshold is the least energy that an electron has to bring for the parts at rest, with no barrier or resonance calculated, and a negative one means that the step gives out energy. Single points in PySCF, in a triple-zeta basis with diffuse functions (quadruple zeta for CCSD(T)), on ωB97X-D3(BJ) structures, with a shared spin–orbit shift and, unless the value is vertical, zero-point energy. A member may never have been made. Each ion has the lowest form that any start reached. Other isomers weren't searched for, and may lie lower. Thresholds of attachment aren't checked against measurements."], "members": [{"member": "e⁻ + CFI → CI + F⁻", "ωB97M-V": 1.7, "PBE0-D3(BJ)": 1.68, "r²SCAN-D4": 1.67, "B2GP-PLYP-D3(BJ)": 1.49, "CCSD(T)": 1.52}, {"member": "e⁻ + CHFI → CHI + F⁻", "note": "The methods disagree on the spin of CHI: the triplet is lower in PBE0-D3(BJ) and r²SCAN-D4, by up to 0.25 eV. The relaxed CHI is taken as the singlet in every method. In the reference determinant of CCSD(T), CHI is a mixture of spins (⟨S²⟩ is 0.48, against 0.00 for a pure singlet), which makes CCSD(T) less sure.", "ωB97M-V": 1.51, "PBE0-D3(BJ)": 1.8, "r²SCAN-D4": 1.83, "B2GP-PLYP-D3(BJ)": 1.5, "CCSD(T)": 1.41}, {"member": "e⁻ + CH2FI → CH2I + F⁻", "ωB97M-V": 1.3, "PBE0-D3(BJ)": 1.29, "r²SCAN-D4": 1.18, "B2GP-PLYP-D3(BJ)": 1.17, "CCSD(T)": 1.22}], "agreement": {"margin": 0.05, "all methods": {"on_each_member's_sign": {"agree": 3, "disagree": 0}, "on_each_pair's_order": {"agree": 2, "disagree": 1}}, "PBE0-D3(BJ) against ωB97M-V": {"on_each_member's_sign": {"agree": 3, "disagree": 0}, "on_each_pair's_order": {"agree": 2, "disagree": 1}, "mean_difference": 0.0867, "mean_absolute_difference_as_percent_of_the_mean_size": 7.1, "mean_absolute_difference_in_changes_between_members_as_percent_of_their_mean_size": 77.5}, "r²SCAN-D4 against ωB97M-V": {"on_each_member's_sign": {"agree": 3, "disagree": 0}, "on_each_pair's_order": {"agree": 2, "disagree": 1}, "mean_difference": 0.0567, "mean_absolute_difference_as_percent_of_the_mean_size": 10.4, "mean_absolute_difference_in_changes_between_members_as_percent_of_their_mean_size": 110.0}, "B2GP-PLYP-D3(BJ) against ωB97M-V": {"on_each_member's_sign": {"agree": 3, "disagree": 0}, "on_each_pair's_order": {"agree": 2, "disagree": 0, "too_close_to_tell": 1}, "mean_difference": -0.117, "mean_absolute_difference_as_percent_of_the_mean_size": 7.8, "mean_absolute_difference_in_changes_between_members_as_percent_of_their_mean_size": 50.0}, "CCSD(T) against ωB97M-V": {"on_each_member's_sign": {"agree": 3, "disagree": 0}, "on_each_pair's_order": {"agree": 3, "disagree": 0}, "mean_difference": -0.12, "mean_absolute_difference_as_percent_of_the_mean_size": 8.0, "mean_absolute_difference_in_changes_between_members_as_percent_of_their_mean_size": 25.0}}}, {"quantity": "the threshold at 0 K of dissociative ionisation, in eV", "methods_and_checks": ["A threshold is the least energy that an electron has to bring for the parts at rest, with no barrier or resonance calculated, and a negative one means that the step gives out energy. Single points in PySCF, in a triple-zeta basis with diffuse functions (quadruple zeta for CCSD(T)), on ωB97X-D3(BJ) structures, with a shared spin–orbit shift and, unless the value is vertical, zero-point energy. A member may never have been made. Each ion has the lowest form that any start reached. Other isomers weren't searched for, and may lie lower. The check that follows covers only the members that are marked as within it. On 16 measured thresholds of dissociative ionisation (of halomethanes, three hydrides and three carbonyls), ωB97M-V is off by a mean of 0.25 eV (2.1%), which passes the limit of 3% that was set beforehand, as do its trends."], "members": [{"member": "e⁻ + CFI → CI⁺ + F + 2 e⁻", "note": "It's within the check.", "ωB97M-V": 13.59, "PBE0-D3(BJ)": 13.62, "r²SCAN-D4": 13.68, "B2GP-PLYP-D3(BJ)": 13.3, "CCSD(T)": 13.25}, {"member": "e⁻ + CHFI → CHI⁺ + F + 2 e⁻", "ωB97M-V": 13.48, "PBE0-D3(BJ)": 13.5, "r²SCAN-D4": 13.51, "B2GP-PLYP-D3(BJ)": 13.31, "CCSD(T)": 13.27}, {"member": "e⁻ + CH2FI → CH2I⁺ + F + 2 e⁻", "note": "It's within the check.", "ωB97M-V": 12.99, "PBE0-D3(BJ)": 12.97, "r²SCAN-D4": 12.99, "B2GP-PLYP-D3(BJ)": 12.82, "CCSD(T)": 12.82}], "agreement": {"margin": 0.05, "all methods": {"on_each_member's_sign": {"agree": 3, "disagree": 0}, "on_each_pair's_order": {"agree": 2, "disagree": 0, "too_close_to_tell": 1}}, "PBE0-D3(BJ) against ωB97M-V": {"on_each_member's_sign": {"agree": 3, "disagree": 0}, "on_each_pair's_order": {"agree": 3, "disagree": 0}, "mean_difference": 0.01, "mean_absolute_difference_as_percent_of_the_mean_size": 0.2, "mean_absolute_difference_in_changes_between_members_as_percent_of_their_mean_size": 8.3}, "r²SCAN-D4 against ωB97M-V": {"on_each_member's_sign": {"agree": 3, "disagree": 0}, "on_each_pair's_order": {"agree": 3, "disagree": 0}, "mean_difference": 0.04, "mean_absolute_difference_as_percent_of_the_mean_size": 0.3, "mean_absolute_difference_in_changes_between_members_as_percent_of_their_mean_size": 15.0}, "B2GP-PLYP-D3(BJ) against ωB97M-V": {"on_each_member's_sign": {"agree": 3, "disagree": 0}, "on_each_pair's_order": {"agree": 2, "disagree": 0, "too_close_to_tell": 1}, "mean_difference": -0.21, "mean_absolute_difference_as_percent_of_the_mean_size": 1.6, "mean_absolute_difference_in_changes_between_members_as_percent_of_their_mean_size": 20.0}, "CCSD(T) against ωB97M-V": {"on_each_member's_sign": {"agree": 3, "disagree": 0}, "on_each_pair's_order": {"agree": 2, "disagree": 0, "too_close_to_tell": 1}, "mean_difference": -0.24, "mean_absolute_difference_as_percent_of_the_mean_size": 1.8, "mean_absolute_difference_in_changes_between_members_as_percent_of_their_mean_size": 28.3}}}, {"quantity": "the threshold at 0 K of dissociative attachment, with the electron on what remains, in eV", "methods_and_checks": ["A threshold is the least energy that an electron has to bring for the parts at rest, with no barrier or resonance calculated, and a negative one means that the step gives out energy. Single points in PySCF, in a triple-zeta basis with diffuse functions (quadruple zeta for CCSD(T)), on ωB97X-D3(BJ) structures, with a shared spin–orbit shift and, unless the value is vertical, zero-point energy. A member may never have been made. Each ion has the lowest form that any start reached. Other isomers weren't searched for, and may lie lower. Thresholds of attachment aren't checked against measurements."], "members": [{"member": "e⁻ + CFI → CI⁻ + F", "ωB97M-V": 3.28, "PBE0-D3(BJ)": 3.09, "r²SCAN-D4": 3.09, "B2GP-PLYP-D3(BJ)": 3.12, "CCSD(T)": 3.17}, {"member": "e⁻ + CHFI → CHI⁻ + F", "ωB97M-V": 3.15, "PBE0-D3(BJ)": 3.19, "r²SCAN-D4": 3.18, "B2GP-PLYP-D3(BJ)": 3.13, "CCSD(T)": 3.04}, {"member": "e⁻ + CH2FI → CH2I⁻ + F", "ωB97M-V": 3.51, "PBE0-D3(BJ)": 3.53, "r²SCAN-D4": 3.53, "B2GP-PLYP-D3(BJ)": 3.5, "CCSD(T)": 3.44}], "agreement": {"margin": 0.05, "all methods": {"on_each_member's_sign": {"agree": 3, "disagree": 0}, "on_each_pair's_order": {"agree": 2, "disagree": 1}}, "PBE0-D3(BJ) against ωB97M-V": {"on_each_member's_sign": {"agree": 3, "disagree": 0}, "on_each_pair's_order": {"agree": 2, "disagree": 1}, "mean_difference": -0.0433, "mean_absolute_difference_as_percent_of_the_mean_size": 2.5, "mean_absolute_difference_in_changes_between_members_as_percent_of_their_mean_size": 63.9}, "r²SCAN-D4 against ωB97M-V": {"on_each_member's_sign": {"agree": 3, "disagree": 0}, "on_each_pair's_order": {"agree": 2, "disagree": 1}, "mean_difference": -0.0467, "mean_absolute_difference_as_percent_of_the_mean_size": 2.4, "mean_absolute_difference_in_changes_between_members_as_percent_of_their_mean_size": 61.1}, "B2GP-PLYP-D3(BJ) against ωB97M-V": {"on_each_member's_sign": {"agree": 3, "disagree": 0}, "on_each_pair's_order": {"agree": 2, "disagree": 0, "too_close_to_tell": 1}, "mean_difference": -0.0633, "mean_absolute_difference_as_percent_of_the_mean_size": 1.9, "mean_absolute_difference_in_changes_between_members_as_percent_of_their_mean_size": 41.7}, "CCSD(T) against ωB97M-V": {"on_each_member's_sign": {"agree": 3, "disagree": 0}, "on_each_pair's_order": {"agree": 3, "disagree": 0}, "mean_difference": -0.0967, "mean_absolute_difference_as_percent_of_the_mean_size": 2.9, "mean_absolute_difference_in_changes_between_members_as_percent_of_their_mean_size": 11.1}}}]}